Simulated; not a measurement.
{"formula": "Y3AsO6", "space_group": "Cmc2_1", "property": "relaxed structure and formation energy", "method": {"name": "r²SCAN", "program": "dft", "known_error": "On oxides and halides in our tests, it missed measured formation enthalpies by 0.07 eV per atom and volumes by 1% on average. Its competing phases and elements may have used one too. Put on one zero, their energies agreed within 0.13 meV per atom in nine of ten, but about one magnetic run in fifty ended in another state."}, "notes": ["A learned potential took the relaxation's first steps, and DFT finished it. No distortion of lower symmetry was looked for, except any that an order of spins or orbitals brings, so the crystal may be unstable against one.", "The hull is built from a list of measured and predicted phases of these elements, in the same method. Most of those were relaxed by a learned potential and then loosely by DFT, which in a few left the potential's cell as it was.", "In our tests the cohesive energies of 22 transition metals missed by 0.4 eV per atom on average, and a compound carries its elements' errors in proportion.", "A label such as Y1 counts that element's sites, in the structure's order.", "The formation energy is relative to hcp Y (ferromagnetic in r²SCAN, unlike the real metal; the moments lower that metal by about 40 meV per Y atom), black As (not its usual form) and O₂ molecules.", "Our list of phases has no other structure of this formula, so none was compared.", "The gap in r²SCAN is typically 20 to 30% too narrow, by our tests."], "structure": {"cell": {"a": 8.775, "b": 11.015, "c": 5.864}, "sites": [["Y", "4a", 0, 0.0973, 0], ["Y", "8b", 0.1952, 0.3924, 0.0406], ["As", "4a", 0, 0.3243, 0.5922], ["O", "4a", 0, 0.279, 0.1281], ["O", "4a", 0, 0.4611, 0.7704], ["O", "8b", 0.1536, 0.2447, 0.7266], ["O", "8b", 0.1637, 0.0133, 0.2692]], "relaxed_in": "r²SCAN", "before_relaxation": {"source": "a calculated one from the Alexandria database", "space_group": "Cmc2_1", "cell": {"a": 8.87, "b": 11.143, "c": 5.893}, "sites": [["Y", "4a", 0, 0.097, 0], ["Y", "8b", 0.1953, 0.392, 0.038], ["As", "4a", 0, 0.3248, 0.587], ["O", "4a", 0, 0.2788, 0.1314], ["O", "4a", 0, 0.4622, 0.7713], ["O", "8b", 0.1547, 0.2447, 0.7242], ["O", "8b", 0.1635, 0.0127, 0.2673]]}}, "values": {"formation_energy_eV_per_atom": -3.195, "energy_above_hull_meV_per_atom": 72, "cohesive_energy_eV_per_atom": 6.42, "band_gap_eV": 3.24, "gap_is_direct": false, "least_direct_gap_eV": 3.47, "density_g_per_cm3": 5.13, "volume_Å3_per_atom": 14.17, "magnetic_order": "none", "dimensions_of_bonding": 3, "is_polar": true, "nearest_neighbours_Å": {"As–O": 1.79, "Y–O": 2.14}, "neighbours": {"Y1": "7 O (5 at 2.14 to 2.33 and 2 at 2.65 Å)", "Y2": "7 O at 2.18 to 2.71 Å", "As": "3 O (2 at 1.79 and 1 at 1.83 Å) [AsO₃ trigonal pyramid]", "O1": "3 Y (1 at 2.14 and 2 at 2.18 Å)", "O2": "1 As at 1.83 Å and 4 Y (2 at 2.45 and 2 at 2.71 Å)", "O3": "1 As at 1.79 Å and 3 Y (1 at 2.29, 1 at 2.48 and 1 at 2.65 Å)", "O4": "4 Y at 2.26 to 2.33 Å"}, "shortest_distances_of_other_pairs_Å": {"Y–Y": 3.43}, "lowest_mixture_of_other_formulas": [{"formula": "Y2O3", "space_group": "Ia-3", "share_of_atoms": 0.6, "formation_energy_eV_per_atom": -3.871, "structure_is_from": "the Materials Project"}, {"formula": "YAsO4", "space_group": "I4_1/amd", "share_of_atoms": 0.36, "formation_energy_eV_per_atom": -2.621, "structure_is_from": "the Materials Project"}, {"formula": "As", "share_of_atoms": 0.04}], "energy_above_that_mixture_meV_per_atom": 72}, "notes_on_the_results": {"notes": ["Through its 7 O, Y1 shares edges with 8 Y and 1 As, and corners with 2 Y. Through its 7 O, Y2 shares a face with 1 Y, edges with 5 Y and 1 As, and corners with 5 Y and 2 As. Through its 3 O, As shares edges with 3 Y, and corners with 4 Y.", "No moments survive from a start with parallel spins.", "The band gap is indirect, from a point near k = (0.01, 1, 0.37) to Γ. The least direct gap lies at a point near k = (0.03, 0.41, 0.33). Here k is in the reciprocal axes of the conventional cell."]}, "run_times": {"relaxation_and_ground_state": ["The learned potential PET-MAD, first guess at the structure, which DFT may not use (20 atoms): 13 s on 4 vCPUs (Intel Xeon).", "r²SCAN single point, 2 runs (20 atoms): 19 s (36 k-points, spin-polarised) and 20 s (160 k-points) on 4 vCPUs (AMD EPYC).", "r²SCAN relaxation (20 atoms, 36 k-points, 7 steps): 23 s on 4 vCPUs (AMD EPYC).", "r²SCAN single point with band energies, 3 runs (20 atoms, 36 k-points): from 11 s (bands at 39 k-points) to 14 s (bands at 57 k-points) on 16 vCPUs (AMD EPYC), summing to 36 s.", "Together these used 15 vCPU-minutes."]}}